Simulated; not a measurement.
{"step": "Si(CH3)2(N(C(CH3)(NCH3))(CH3))* → Me-amd* + Si(CH3)2*", "abbreviations": {"Me-amd": "N,N'-dimethylacetamidinate, C4H9N2"}, "face": "Co(0001)", "about": "Part of a network of reactions for the thermal atomic layer deposition of Co on itself. The slab was cut from the crystal at rev-vdW-DF2's lattice (a = 2.478, c = 4.003 Å), and is 6.0 Å thick, with its lowest 50% of atoms held. It's a magnet in rev-vdW-DF2, with up to 1.7 μB on an atom, and the learned potentials that proposed its structures take no spin. In rev-vdW-DF2's tests of this slab with Cl, CO and an adatom, a finer k-mesh than the energies' moved an energy of adsorption by up to 0.02 eV (1.2%), a wider cell (where the site was the same) by 0.01 eV (0.7%), and more held layers by 0.02 eV (0.9%), where the percentages are of those energies' mean size. r²SCAN+rVV10 makes the clean slab a stronger magnet than rev-vdW-DF2 does (1.80 μB an atom against 1.67), and can stand apart on it: counted from CH₄ and H₂, it puts a C atom 0.67 eV higher, against at most 0.13 on the pure metals without spin.", "method": "Plane-wave PAW DFT in our DFT code. rev-vdW-DF2 made the structures and vibrations, from starts that learned potentials proposed, and r²SCAN+rVV10, optB88-vdW and RPBE are single points on those structures. optB88-vdW is close kin to rev-vdW-DF2, so their agreement shows little, and RPBE has no dispersion, so it binds large fragments too weakly. A star marks what is adsorbed. Each fragment is alone in its cell on a clean face, where a film that grows is crowded and rough. Energies are electronic, with no zero-point energy unless they say so. The slab is Co64, with its lowest 32 atoms held, in a cell of 0.85 nm² by 25 Å, with a dipole correction. Its k-mesh is 2×2 shifted for structures and 3×3 shifted for energies, which are extrapolated from a Gaussian smearing of 0.2 eV. Each energy had a search for lower electronic states. rev-vdW-DF2's also tested for a magnet, and the other methods have spin only where it found one. Wavenumbers are with the slab held still, so by the reduced mass the stretch of a bond to one of its atoms is too low, by up to about half where that atom is much the lighter. Reactants and products are each at their lowest found, and apart, from runs that aren't among those timed here. Atoms count as bonded within 1.22 times the sum of their covalent radii plus 0.1 Å, and hollows of different stacking aren't told apart.", "search": "The learned potential PET-MAD began 18 scans and 40 guesses with the bonds half made, and refined the lowest, which it also tried at 24 other places. Another learned potential climbed from 32 copies of the lowest tops. DFT tried 4 of the lowest paths, and a lower one may exist. Moves between sites and conformers are taken to be faster than the step. One calculator jumped between all these structures, which is the likely cause of any warning on its trajectory's energy.", "known_errors": ["Against 15 barriers of small molecules on Ru, Rh, Ir and NiAl, derived from measurements (three are those of functionals that match molecular beams, one of them RPBE), the mean absolute error was 0.41 eV (46% of the mean size) in rev-vdW-DF2, 0.50 (55%) in r²SCAN+rVV10, 0.35 (39%) in optB88-vdW and 0.16 (18%) in RPBE. On average rev-vdW-DF2 put the 7 from the gas 0.56 eV (77%) too low, the 5 splittings on the surface 0.29 eV (31%) too low and the 3 recombinations 0.28 eV (22%) too high. In rev-vdW-DF2, 29 differences between them of over 0.2 eV (0.87 on average) were 58% off, and 86% had the right sign. So rev-vdW-DF2 missed our pass mark (0.2 eV and 25%, with differences under 50% off and 85% right in sign). RPBE met it. Trends between faces are barely tested. No measured case had a halogen, a precursor or a large ligand, or was on Mo or a silicide.", "A random 162 steps were searched again on PET-MAD alone, about three times as hard and from another seed. In rev-vdW-DF2 its top was over 0.1 eV lower (about 14% of a typical barrier) in 24, and that much higher in 11. Only 10 of the lower ones were converged saddles that lead to the products, and those were at most 0.5 eV lower.", "As a test of the program alone, VASP made r²SCAN+rVV10 single points on the same structures for 1099 steps of smaller fragments without spin. Its barriers differed from our DFT code's by a mean 0.004 eV (0.6% of their mean size), and by at most 0.03."], "outcome": "The top is a saddle that was converged on DFT's forces, with a negative curvature along its mode. DFT relaxations from its two sides gave the structures before and after it. Those could stop at 0.05 eV/Å, so either may be a shelf and no true minimum.", "top_above_the_reactants_eV": {"rev-vdW-DF2": 0.29, "r²SCAN+rVV10": 0.36, "optB88-vdW": 0.3, "RPBE": 0.35, "range": "0.07 eV, 22% of their mean size (0.07 eV without RPBE)"}, "reaction_energy_eV": {"rev-vdW-DF2": 0.05, "r²SCAN+rVV10": 0.04, "optB88-vdW": 0.09, "RPBE": -0.17, "range": "0.26 eV, of values near zero (0.05 eV without RPBE)", "signs": "differ, but only by RPBE's"}, "rates": {"about": "By transition-state theory, at kT/h over the highest in free energy of the top and the two sides, with no tunnelling, diffusion or count of equivalent paths. Where two fragments meet, a constant is per site, and is to be multiplied by both coverages. The adsorbate's atoms vibrate harmonically on a rigid slab, with imaginary modes and those under 50 cm⁻¹ raised to that, which understates the entropy of what is loosely bound.", "°C": [200, 300, 400], "forward": {"rev-vdW-DF2_zero_point_change_to_the_top_eV": -0.04, "rev-vdW-DF2_prefactor_over_the_top_at_300_°C_per_s": "5.9e+12", "log10_rate_constant_per_s": {"rev-vdW-DF2": [10.1, 10.6, 10.9], "r²SCAN+rVV10": [9.3, 9.9, 10.4], "optB88-vdW": [10.0, 10.5, 10.9], "RPBE": [9.4, 10.1, 10.5], "range": [0.8, 0.7, 0.5], "range_without_RPBE": [0.8, 0.7, 0.5]}}, "backward": {"rev-vdW-DF2_zero_point_change_to_the_top_eV": 0.03, "rev-vdW-DF2_prefactor_over_the_top_at_300_°C_per_s": "2.0e+11", "log10_rate_constant_per_s": {"rev-vdW-DF2": [8.5, 8.9, 9.3], "r²SCAN+rVV10": [7.7, 8.3, 8.7], "optB88-vdW": [8.9, 9.3, 9.6], "RPBE": [5.5, 6.5, 7.2], "range": [3.4, 2.8, 2.4], "range_without_RPBE": [1.2, 1.0, 0.9]}}}, "in_rev-vdW-DF2": {"apart": {"Si(CH3)2(N(C(CH3)(NCH3))(CH3))*": "N to 1 Co (×2); Si to 3 Co", "Me-amd*": "N to 2 Co; N to 1 Co", "Si(CH3)2*": "Si to 3 Co"}, "along_the_path": {"before": {"eV_against_the_top_on_the_structures_mesh": -0.25, "parting_N11–Si16_Å": 1.93, "bonded": "N to 1 Co (×2); Si to 3 Co"}, "top": {"eV_against_the_top_on_the_structures_mesh": 0.0, "parting_N11–Si16_Å": 2.44, "bonded": "N to 1 Co (×2); Si to 3 Co"}, "after": {"eV_against_the_top_on_the_structures_mesh": -0.16, "parting_N11–Si16_Å": 3.06, "bonded": "N to 1 Co; N to 2 Co; Si to 2 Co"}}, "at_the_top": {"bonds_to_the_slab_Å": {"N5–Co(s)": [1.96], "N11–Co(s)": [2.04], "Si16–Co(s)": [2.23, 2.35, 2.81]}, "own_bonds_Å": {"C1–N5": 1.46, "N5–C6": 1.32, "C6–C7": 1.51, "C6–N11": 1.37, "N11–C12": 1.47, "Si16–C17": 1.9, "Si16–C21": 1.9}, "bader_charge_e": -0.15, "bader_charges_e": {"C1": 0.31, "N5": -1.11, "C6": 0.98, "C7": 0.01, "N11": -1.12, "C12": 0.29, "Si16": 1.71, "C17": -0.68, "C21": -0.69}, "work_function_eV": {"clean": 5.21, "with_it": 3.51}, "d_band_centre_of_the_bonded_atoms_when_clean_eV": -1.39, "moment_of_the_cell_μB": {"clean": 106.89, "with_it": 105.62}, "largest_move_of_a_slab_atom_Å": 0.24, "wavenumbers_cm-1": "133i 51 72 91 99 120 132 136 173 181 198 204 211 223 224 238 257 283 313 328 362 415 518 537 598 628 633 702 718 742 795 831 943 997 1011 1070 1079 1091 1118 1122 1208 1218 1317 1351 1368 1380 1383 1388 1394 1399 1405 1412 1425 1434 1446 1451 1499 2871 2877 2907 2911 2929 2936 2948 2956 2967 2982 2986 2991 2994 3006 3078", "structure_Å": "C1 0.00 0.00 2.83; H2 -0.45 -0.99 3.02; H3 0.31 0.45 3.79; H4 0.91 -0.16 2.24; N5 -0.90 0.88 2.08; C6 -1.91 1.44 2.71; C7 -2.34 1.00 4.09; H8 -1.72 0.19 4.48; H9 -3.38 0.64 4.05; H10 -2.32 1.84 4.81; N11 -2.61 2.43 2.09; C12 -3.87 2.84 2.74; H13 -4.61 2.01 2.74; H14 -3.72 3.19 3.77; H15 -4.31 3.68 2.17; Si16 -1.16 4.39 1.98; C17 -2.18 5.43 3.21; H18 -1.60 6.36 3.36; H19 -3.16 5.72 2.82; H20 -2.30 4.94 4.19; C21 0.22 3.70 3.10; H22 0.80 4.58 3.43; H23 0.91 3.02 2.60; H24 -0.20 3.21 4.00; Co(s) -0.78 0.99 0.13; Co(s) -2.12 3.14 0.23; Co(s) 0.41 3.18 0.00; Co(s) -0.80 5.35 -0.01"}}, "run_times": ["a search for a fragment's poses with the learned potential PET-MAD (88 atoms): 772 s on 16 vCPUs (Intel Xeon).", "a search for a step's saddles with the learned potential PET-MAD (88 atoms): 778 s on 16 vCPUs (AMD EPYC).", "rev-vdW-DF2 search for a saddle and its ends in our DFT code, with the learned potential PET-MAD choosing the steps, 2 runs (88 atoms): 570 to 2,141 s each on 16 vCPUs (AMD EPYC, Intel Xeon).", "rev-vdW-DF2 relaxation of a slab in our DFT code (64 atoms): 82 s on 16 vCPUs (Intel Xeon).", "rev-vdW-DF2 single point on a slab in our DFT code, with a search for lower electronic states, 3 runs (64 to 88 atoms): 125 to 431 s each on 16 vCPUs (AMD EPYC, Intel Xeon).", "r²SCAN+rVV10 single point on a slab in our DFT code, with a search for lower electronic states, 2 runs (64 to 88 atoms): 301 to 474 s each on 16 vCPUs (AMD EPYC).", "optB88-vdW single point on a slab in our DFT code, with a search for lower electronic states, 2 runs (64 to 88 atoms): 136 to 464 s each on 16 vCPUs (AMD EPYC, Intel Xeon).", "RPBE single point on a slab in our DFT code, with a search for lower electronic states, 2 runs (64 to 88 atoms): 103 to 161 s each on 16 vCPUs (AMD EPYC).", "searches for saddles and their ends with a learned potential, and not DFT (88 atoms): 28 s on one shared H100.", "rev-vdW-DF2 force constants of an adsorbate by finite differences in our DFT code, 4 runs (88 atoms): 757 to 3,581 s each on 16 vCPUs (AMD EPYC, Intel Xeon)."]}